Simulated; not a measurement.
{"material": "amorphous SiO₂/largely crystalline HfO₂ with an oxide layer of Al, at 3.6×10¹⁴ cations/cm²", "family": "thinner and thicker dipole layers between amorphous silica and largely crystalline hafnia", "design": {"dopant": "Al", "codopant": null, "share": 50, "cations": 4}, "added_cations_1e14_per_cm2": {"Al": 3.63}, "method": "Learned potentials made this structure. NEP89 quenched the two films, and PET-MAD relaxed them, and then, with every mass set to 25 u, melted the middle of the stack at 5000 K, held it at 3200 K for 4.5 ps, cooled it to 1400 K in 9 ps and then to 100 K, and relaxed it. r²SCAN at 500 eV (PAW, Γ point, dipole correction) then relaxed it for up to 12 steps, towards 0.12 eV/Å. Atoms tagged 0 stayed where the potentials put them, and those tagged 2 moved as one body. The undoped stacks' and crystalline oxides' values were calculated beforehand in the DFT code, with the same PAW files. A threshold shift is the vacuum step of a blank, which is the same stack with a layer of HfO₂, less this stack's. The blank's layer has as many cations as this one. What HSE06 adds to the blank is taken from a blank with eight. No cell was tested for whether bonds still join the silica to the hafnia.", "check_against_measurements": "At this dose the method failed its check. With La, Al and Y, mean shifts from the blank were 0.165 V off, where predicting no shift gives 0.166, though the three came out in the measured order. From the stack with no layer, which wasn't the check's zero, they were 0.05 V off. The measured values were interpolated or scaled from other doses, and the other elements and quantities are unchecked at this one. Measured with Al alone, in other stacks: +40 mV for each 10¹⁴/cm² (Suarez-Segovia et al., IEEE Electron Device Letters), and +0.12 V for 0.56 nm of its oxide (Zheng et al., IEEE Transactions on Electron Devices, 2022).", "limits": "There is no silicon channel, gate metal or fixed charge, and the layer was put at the interface by hand. The potentials have no explicit long-range electrostatics. PET-MAD's energies favour large dipoles more than r²SCAN's do, so it probably exaggerates differences between layers. The slab's free faces can set its gap. The melt's height is fixed by an assumed volume for each oxide, which the added thickness mostly repeats.", "note": "This is one small glass. Its step scatters from glass to glass by 0.6 to 1.2 V, depending on the layer, so only the mean of many is a prediction. A state's shares are as the DFT code divides it among the atoms, and another division would give other shares.", "zero_of_the_shifts": "The blank only adds HfO₂ to HfO₂, which should shift nothing, yet its vacuum step lies 0.21 ± 0.05 V from that of the stack with no layer, for an unknown cause. So the zero of these shifts is unsure by about that much, and those from the blank were mostly more negative than the measured ones.", "threshold_shift_of_all_cells_V": {"mean": 0.254, "standard_error": 0.081, "cells": 128, "mean_from_the_stack_with_no_layer": 0.468}, "r2SCAN": {"vacuum_step_hafnia_less_silica_eV": -1.169, "slab_gap_eV": 4.285, "highest_filled_state_shares": {"O": 0.96, "Si": 0.0, "Hf": 0.03, "Al": 0.01}, "lowest_empty_state_shares": {"O": 0.39, "Si": 0.0, "Hf": 0.6, "Al": 0.0}, "threshold_shift_V": 0.247, "largest_force_left_eV_per_angstrom": 0.086, "dopants": {"Al": {"effective_coordination_number": 4.31, "oxygen_bond_angstrom": 1.81, "share_of_its_oxygens_on_Si": 0.15, "share_of_its_oxygens_on_Hf": 0.85}}, "Si_O_Si_bridges": 44, "oxygens_on_one_Si": 8, "O_O_bonds": 0}, "structure_from_the_learned_potentials": {"cell_angstrom": [10.5, 10.5, 28.0], "elements": "O O Si Si Si O O O Si O O Si O O Si O Si O Si Si O O O O O Si O Si O O O O Si O Si Si O O Si O O O O Si O O O O O O Si O O Si O O O O O O Si O Si O Si Si O O O Si Si O O O O O O O Hf O O Hf O Hf O Hf Hf O Hf O Hf Hf O O Hf O O O Hf O O O O O O Hf O O Hf O O Hf O O Hf O Hf O Hf O Hf Hf Hf O Hf O Hf O O O Hf O O O O O O O O O Hf O O Hf O O O Al Al O Al Al O O", "tags": "1110001110011001101110100001111000000010001001111010111100111110101110002211112111212211122112112221222112211121111121111221221112121211221111121111111111", "positions_angstrom": [[4.562, 9.977, 11.06], [9.612, 0.686, 10.762], [0.614, 6.238, 11.303], [5.177, 0.056, 7.047], [10.236, 8.836, 7.432], [8.065, 0.122, 8.746], [2.236, 3.309, 12.931], [2.051, 0.21, 10.782], [6.556, 2.572, 11.496], [1.141, 4.42, 7.826], [4.697, 5.555, 5.866], [1.047, 3.245, 11.803], [8.139, 2.687, 11.767], [2.021, 5.082, 5.461], [1.091, 3.98, 6.26], [1.277, 6.843, 12.66], [3.967, 8.554, 13.801], [6.965, 6.523, 7.009], [9.047, 10.012, 9.847], [4.906, 4.753, 9.753], [1.316, 6.331, 9.808], [5.476, 10.496, 8.61], [7.936, 6.776, 9.379], [4.266, 1.364, 6.648], [8.49, 2.088, 7.017], [3.159, 6.142, 5.992], [2.283, 10.496, 5.676], [5.142, 0.587, 10.032], [0.389, 4.666, 11.555], [1.524, 2.686, 10.341], [5.043, 5.987, 10.838], [9.384, 10.019, 6.637], [2.674, 8.983, 6.19], [4.204, 9.258, 6.767], [2.622, 1.268, 6.66], [8.585, 3.684, 6.673], [8.774, 4.814, 7.854], [2.877, 6.382, 7.579], [2.371, 1.449, 9.761], [6.706, 0.15, 6.44], [2.934, 7.616, 5.308], [1.292, 8.655, 7.021], [0.015, 9.165, 14.857], [8.154, 0.487, 7.168], [1.854, 2.555, 6.081], [8.183, 9.01, 10.759], [3.296, 4.652, 9.446], [4.976, 9.728, 14.305], [5.793, 3.66, 10.585], [9.471, 7.399, 7.24], [2.564, 2.041, 13.884], [7.084, 4.106, 6.082], [7.153, 6.99, 11.944], [9.18, 1.462, 12.126], [6.466, 1.187, 10.664], [2.828, 9.081, 12.748], [10.009, 3.853, 5.827], [5.543, 4.683, 8.23], [3.497, 1.069, 12.906], [9.696, 6.966, 11.254], [8.222, 7.406, 10.837], [1.389, 1.21, 14.502], [3.195, 10.33, 11.852], [2.164, 1.002, 8.22], [5.721, 6.33, 12.299], [2.068, 5.464, 8.642], [0.004, 2.278, 12.521], [3.97, 1.726, 9.906], [5.861, 2.342, 12.927], [8.352, 6.4, 7.872], [6.032, 5.204, 6.756], [10.206, 9.215, 9.013], [9.386, 3.339, 21.048], [1.88, 10.199, 20.429], [6.958, 0.894, 17.914], [9.527, 0.81, 16.1], [6.978, 6.415, 16.77], [1.916, 3.231, 16.924], [3.322, 8.6, 20.877], [6.085, 2.885, 15.746], [7.26, 3.675, 18.215], [6.366, 9.855, 16.746], [9.964, 8.683, 22.692], [5.672, 3.504, 19.398], [1.91, 1.604, 22.354], [3.091, 1.563, 20.691], [6.217, 4.863, 15.348], [5.049, 5.697, 19.643], [3.506, 1.986, 17.322], [4.14, 3.381, 20.843], [8.697, 1.42, 20.843], [0.62, 10.491, 18.824], [0.023, 8.668, 18.538], [6.821, 4.755, 21.588], [5.987, 0.106, 19.797], [2.914, 8.088, 14.984], [9.776, 7.033, 20.806], [7.223, 7.746, 22.619], [5.948, 6.619, 21.667], [1.922, 7.12, 17.082], [9.891, 10.174, 20.552], [1.515, 3.555, 20.554], [1.991, 8.651, 22.507], [6.803, 2.018, 20.376], [6.03, 5.183, 13.408], [0.637, 6.926, 22.267], [1.734, 6.815, 20.569], [9.906, 1.656, 19.064], [6.057, 7.155, 18.509], [2.07, 1.667, 18.865], [1.903, 5.03, 22.577], [3.133, 8.805, 16.972], [9.858, 3.52, 17.036], [9.422, 6.567, 14.77], [5.358, 1.314, 14.454], [4.768, 7.369, 13.094], [8.73, 5.243, 20.808], [4.396, 5.51, 15.862], [0.642, 3.373, 18.576], [3.644, 2.331, 15.085], [0.549, 6.762, 18.66], [3.034, 5.176, 20.868], [0.522, 3.388, 22.248], [8.21, 4.236, 15.457], [8.393, 8.542, 21.214], [9.906, 1.422, 22.535], [0.827, 7.265, 14.522], [10.058, 5.021, 19.287], [4.623, 1.544, 19.091], [7.39, 10.336, 21.211], [2.704, 5.124, 16.72], [9.927, 5.213, 22.588], [4.328, 3.698, 17.83], [5.407, 8.391, 20.43], [7.473, 6.875, 20.088], [3.112, 8.629, 18.923], [3.952, 6.766, 21.929], [4.318, 0.023, 21.115], [6.919, 9.036, 18.581], [7.097, 0.665, 15.301], [7.987, 2.499, 16.744], [1.674, 10.36, 16.972], [4.433, 0.213, 16.685], [0.698, 10.272, 22.141], [8.754, 0.43, 13.264], [7.931, 8.847, 15.769], [1.07, 5.34, 15.411], [8.686, 10.245, 14.872], [0.601, 0.181, 15.589], [2.092, 5.148, 18.7], [8.473, 7.224, 16.14], [9.805, 4.984, 15.922], [9.669, 6.417, 17.186], [5.044, 8.198, 17.072]]}, "structure_after_r2SCAN": {"cell_angstrom": [10.5, 10.5, 28.0], "elements": "O O Si Si Si O O O Si O O Si O O Si O Si O Si Si O O O O O Si O Si O O O O Si O Si Si O O Si O O O O Si O O O O O O Si O O Si O O O O O O Si O Si O Si Si O O O Si Si O O O O O O O Hf O O Hf O Hf O Hf Hf O Hf O Hf Hf O O Hf O O O Hf O O O O O O Hf O O Hf O O Hf O O Hf O Hf O Hf O Hf Hf Hf O Hf O Hf O O O Hf O O O O O O O O O Hf O O Hf O O O Al Al O Al Al O O", "tags": "1110001110011001101110100001111000000010001001111010111100111110101110002211112111212211122112112221222112211121111121111221221112121211221111121111111111", "positions_angstrom": [[4.542, 9.776, 10.951], [9.587, 0.678, 10.767], [0.613, 6.138, 11.307], [5.177, 0.056, 7.047], [10.236, 8.836, 7.432], [8.065, 0.122, 8.746], [2.187, 3.071, 12.92], [2.002, 0.018, 10.68], [6.471, 2.503, 11.512], [1.141, 4.42, 7.826], [4.697, 5.555, 5.866], [0.978, 3.128, 11.81], [8.044, 2.61, 11.821], [2.021, 5.082, 5.461], [1.091, 3.98, 6.26], [1.29, 6.621, 12.695], [3.881, 8.316, 13.681], [6.965, 6.523, 7.009], [9.042, 9.997, 9.847], [4.884, 4.688, 9.724], [1.32, 6.308, 9.82], [5.476, 10.496, 8.61], [7.952, 6.753, 9.384], [4.266, 1.364, 6.648], [8.49, 2.088, 7.017], [3.159, 6.142, 5.992], [2.283, 10.496, 5.676], [5.113, 0.492, 10.052], [0.38, 4.558, 11.486], [1.456, 2.536, 10.37], [5.076, 5.933, 10.761], [9.384, 10.019, 6.637], [2.674, 8.983, 6.19], [4.204, 9.258, 6.767], [2.622, 1.268, 6.66], [8.585, 3.684, 6.673], [8.774, 4.814, 7.854], [2.877, 6.382, 7.579], [2.338, 1.341, 9.778], [6.706, 0.15, 6.44], [2.934, 7.616, 5.308], [1.292, 8.655, 7.021], [-0.169, 8.82, 14.732], [8.154, 0.487, 7.168], [1.854, 2.555, 6.081], [8.212, 8.969, 10.759], [3.274, 4.6, 9.426], [4.887, 9.482, 14.224], [5.737, 3.555, 10.539], [9.471, 7.399, 7.24], [2.451, 1.712, 13.763], [7.084, 4.106, 6.082], [7.153, 6.948, 11.937], [9.101, 1.39, 12.146], [6.41, 1.072, 10.751], [2.809, 8.8, 12.555], [10.009, 3.853, 5.827], [5.543, 4.683, 8.23], [3.447, 0.808, 12.788], [9.707, 6.898, 11.276], [8.244, 7.365, 10.845], [1.277, 0.799, 14.265], [3.152, 10.081, 11.712], [2.164, 1.002, 8.22], [5.75, 6.204, 12.226], [2.068, 5.464, 8.642], [-0.116, 2.255, 12.573], [3.927, 1.616, 9.99], [5.718, 2.282, 12.92], [8.352, 6.4, 7.872], [6.032, 5.204, 6.756], [10.206, 9.215, 9.013], [9.144, 2.963, 20.815], [1.639, 9.824, 20.196], [6.775, 0.518, 17.762], [9.427, 0.418, 16.038], [6.776, 6.043, 16.518], [1.703, 2.833, 16.719], [3.081, 8.224, 20.644], [5.894, 2.538, 15.685], [7.089, 3.346, 18.099], [6.187, 9.486, 16.554], [9.723, 8.307, 22.459], [5.46, 3.152, 19.239], [1.669, 1.229, 22.121], [2.85, 1.187, 20.458], [6.047, 4.515, 15.15], [4.832, 5.334, 19.441], [3.309, 1.615, 17.163], [3.898, 3.006, 20.611], [8.456, 1.044, 20.61], [0.346, 10.141, 18.572], [-0.19, 8.304, 18.301], [6.58, 4.38, 21.355], [5.754, -0.262, 19.591], [2.793, 7.874, 14.818], [9.535, 6.657, 20.574], [6.982, 7.37, 22.386], [5.706, 6.244, 21.434], [1.653, 6.776, 16.687], [9.65, 9.798, 20.32], [1.274, 3.179, 20.321], [1.75, 8.275, 22.275], [6.549, 1.644, 20.208], [6.055, 4.973, 13.227], [0.396, 6.55, 22.034], [1.493, 6.439, 20.336], [9.645, 1.313, 18.834], [5.846, 6.774, 18.296], [1.825, 1.299, 18.662], [1.662, 4.654, 22.344], [2.971, 8.475, 16.784], [9.644, 3.166, 16.83], [9.25, 6.196, 14.56], [5.262, 1.069, 14.325], [4.755, 7.132, 13.085], [8.489, 4.867, 20.576], [4.184, 5.09, 15.598], [0.416, 3.01, 18.358], [3.493, 1.945, 15.004], [0.351, 6.404, 18.414], [2.793, 4.8, 20.635], [0.281, 3.012, 22.015], [8.009, 3.831, 15.251], [8.152, 8.167, 20.981], [9.665, 1.047, 22.303], [0.684, 6.92, 14.546], [9.867, 4.67, 19.075], [4.407, 1.194, 18.905], [7.149, 9.96, 20.979], [2.499, 4.704, 16.475], [9.686, 4.838, 22.356], [4.097, 3.352, 17.659], [5.166, 8.015, 20.197], [7.241, 6.505, 19.862], [2.833, 8.092, 18.702], [3.711, 6.39, 21.696], [4.077, -0.352, 20.882], [6.72, 8.646, 18.374], [6.985, 0.361, 15.182], [7.801, 2.148, 16.632], [1.532, 10.01, 16.794], [4.243, -0.199, 16.627], [0.457, 9.897, 21.909], [8.706, 0.288, 13.232], [7.757, 8.498, 15.57], [0.85, 4.886, 15.208], [8.563, 9.929, 14.758], [0.475, -0.168, 15.406], [1.876, 4.829, 18.431], [8.278, 6.857, 15.896], [9.593, 4.6, 15.677], [9.46, 6.052, 16.96], [4.862, 7.81, 16.869]]}, "run_times": ["melt and quench of 2 cells with the learned potential PET-MAD, 64 runs (154 atoms): 1,910 to 7,190 s each on 4 vCPUs (AMD EPYC, Intel Xeon).", "r²SCAN relaxation, 128 runs (154 atoms): 103 to 840 s each on 16 vCPUs (AMD EPYC, Intel Xeon).", "HSE06 single point, 4 runs (154 atoms): 361 to 595 s each on 16 vCPUs (AMD EPYC)."]}